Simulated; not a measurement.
{"formula": "LiSrBO3", "space_group": "P2_1/c", "property": "the gap and the moments in a hybrid functional", "method": {"name": "a hybrid functional, starting from the crystal as relaxed in r²SCAN", "program": "dft", "settings": {"hybrid": "r2SCANh"}, "run_in": "r²SCANh", "as_run": ["The DFT code calculated the crystal as relaxed in r²SCAN, with no atom moved, in r²SCANh, which has 10% exact exchange at every range, with the rest of exchange and correlation from r²SCAN."], "in_general": "Bands and any moments are made self-consistent in the hybrid from the ground state's magnetic order, with atoms held and without spin–orbit coupling. The less a crystal screens, the more exact exchange it needs. In our tests against 125 nonmagnetic solids' measured gaps, HSE06 was mostly nearer where PBE0 gave under 5 eV, which averaged 0.5 too wide. PBE0 was nearer above. Beyond 6.5 eV both fell short. The DFT code gives the levels and the moments, and our own scripts find the band edges among them."}, "notes": ["The DFT code calculated the crystal as relaxed in r²SCAN, with no atom moved, in r²SCANh, which has 10% exact exchange at every range, with the rest of exchange and correlation from r²SCAN."], "values": {"band_gap_by_r²SCANh_in_eV": 6.02}, "structure": {"cell": {"a": 6.478, "b": 6.699, "c": 7.682, "beta": 122.64}, "sites": [["Li", "4e", 0.0915, 0.0918, 0.1937], ["Sr", "4e", 0.3347, 0.6238, 0.135], ["B", "4e", 0.2359, 0.135, 0.9256], ["O", "4e", 0.0582, 0.1123, 0.7168], ["O", "4e", 0.2574, 0.5098, 0.5621], ["O", "4e", 0.3851, 0.1997, 0.4924]], "relaxed_in": "r²SCAN", "starting_structure": "a measured one from the Crystallography Open Database"}, "notes_on_the_results": {"notes": ["Band gap (r²SCANh): 6.02 eV, indirect, from the zone-boundary point k = (0.5, 0, 0) to Γ. The least direct gap is 6.27 eV, at a point near k = (0.02, 0, 0.06). r²SCAN's own gap is 5.16 eV, and its least direct gap is 5.41 eV. Here k is in the reciprocal axes of the conventional cell."]}, "run_times": {"this_calculation": ["r²SCANh single point with band energies (24 atoms, 3×3×3 k-mesh, bands at 8 k-points): 27 s on 16 vCPUs (Intel Xeon)."]}}